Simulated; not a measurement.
{"formula": "MgZr2", "space_group": "R-3m", "property": "surface energy and work function", "of": {"face": "(0 0 0 1)", "termination": "half a plane of Mg, with Zr at 2.66 Å beneath it as cut"}, "method": {"name": "r²SCAN on a slab", "program": "dft", "known_error": "In our r²SCAN tests, work functions were 0.2 eV too low on average and up to 0.7 (37 faces of 16 crystals), and five elements' mean surface energies within 21% of measurement; compounds' are untested."}, "notes": ["The surface stress is rough: in our test on one face of a metal, it went from 0.8 to 1.9 N/m with the mesh and the thickness.", "The cut leaves half of one plane on each side, and a face that ends in a whole plane can have very different values.", "The cut breaks 33.1 Mg–Zr (3.25 Å) and 22.0 Mg–Mg (3.24 Å) bonds per nm², for the two new faces together.", "The slab is bare and stoichiometric. A learned potential (PET-OMat) chose its cut and starting positions, from which r²SCAN relaxed it. A reconstruction may have been missed, and no other thickness was tried.", "The remaining notes are on the crystal's structure and ground state.", "A real form can lie above another if it is made at high pressure or temperature. DFT can also misrank two forms, as r²SCAN puts rutile above anatase, and hcp Co above bcc."], "caution": "The crystal's structure or ground state is in some doubt; see the notes after the results.", "values": {"surface_energy_J_per_m2": 1.34, "work_function_eV": 3.12, "tensile_surface_stress_averaged_over_directions_N_per_m": 1.1, "outer_atoms_move_out_from_slab_middle_A": {"Mg": -0.32}}, "structure": {"cell": {"a": 3.237, "c": 23.326}, "sites": [["Mg", "3a", 0, 0, 0], ["Zr", "6c", 0, 0, 0.2193]], "relaxed_in": "r²SCAN", "starting_structure": "a calculated one from the Materials Project", "slab": {"atoms": 12, "thickness_A": 15.6, "surface_cell": {"a": 3.24, "b": 5.61, "gamma": 90.0}}}, "ground_state": {"method": "r²SCAN", "program": "dft", "energy_above_hull_meV_per_atom": 57, "magnetic_order": "none"}, "notes_on_the_results": {"notes": ["Another cut of this face gives 1.26 J/m², as the mean of its two sides.", "The remaining notes are on the crystal's structure and ground state.", "Another structure of this formula, one built by analogy in space group I4/mmm, lies 44 meV per atom below the crystal."]}, "run_times": {"this_property": ["The learned potential PET-OMat, first guess at the structure, which DFT may not use (3 atoms): 10 s on 4 vCPUs (AMD EPYC).", "The learned potential PET-OMat, screening and relaxations of candidate slabs, 3 runs (at most 112 atoms): from 24 s (1 face) to 87 s (13 faces) on 16 vCPUs (AMD EPYC), summing to 2.4 min.", "r²SCAN relaxation in a fixed cell, 5 runs (cell with vacuum): from 17 s (6 atoms, 144 k-points, 6 steps) to 69 s (36 atoms, 36 k-points, 6 steps) on 16 vCPUs (AMD EPYC), summing to 2.7 min.", "r²SCAN single point, 4 runs: from 26 s (6 atoms, 289 k-points, cell with vacuum) to 69 s (6 atoms, 1,632 k-points) on 4 vCPUs (AMD EPYC), summing to 2.8 min.", "r²SCAN single point, 5 runs: from 12 s (12 atoms, 170 k-points, cell with vacuum) to 52 s (36 atoms, 68 k-points, cell with vacuum) on 16 vCPUs (AMD EPYC), summing to 2.3 min.", "r²SCAN single point (3 atoms, 2,601 k-points): 12 s on 4 vCPUs (AMD EPYC 9R45).", "Together these used 2.2 vCPU-hours.", "These runs were for 5 cuts of its faces together."]}}